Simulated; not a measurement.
{"material": "amorphous Sn₃₉Zn₃₉Ga₂₂ oxide", "nominal_atomic_percent": {"Ga": 8.8, "O": 60.0, "Sn": 15.6, "Zn": 15.6}, "how_its_cells_were_made": "The learned potential PET-MAD-S 1.6 cooled 6 melts of about 102 atoms (starting temperature 3200 to 3800 K) at 70 to 83 K/ps, with its pressure corrected to DFT's, to 45% of their starting temperature, and then to 300 K in a few ps. VASP, in r²SCAN+rVV10 without spin, then relaxed each glass's atoms and volume at 0 K. Springs kept the hot anions from pairing. So fast a quench leaves more disorder than a real glass has, and the composition may really crystallise or unmix.", "cell": "Number 5 of 6. One cell's values scatter about the glass's.", "atoms_in_the_cell": {"Ga": 8, "O": 60, "Sn": 16, "Zn": 16}, "structure": {"method": "A learned potential's quench, last relaxed in r²SCAN+rVV10 by our DFT code.", "cubic_cell_side_angstrom": 10.718, "positions_angstrom": {"Ga": [[4.52, 9.56, 9.02], [6.09, 7.82, 0.39], [10.67, 0.21, 1.64], [4.05, 0.61, 4.36], [8.94, 3.88, 4.68], [3.07, 0.35, 1.64], [8.92, 10.32, 5.06], [3.06, 4.66, 2.41]], "O": [[0.57, 0.03, 3.54], [5.13, 8.48, 7.46], [2.32, 5.95, 9.36], [7.35, 9.18, 0.8], [5.29, 8.22, 2.19], [6.35, 3.06, 2.79], [2.87, 1.49, 3.08], [6.23, 10.35, 9.07], [2.16, 1.95, 5.79], [2.8, 9.26, 1.52], [4.55, 8.02, 10.09], [6.46, 6.06, 1.1], [8.13, 0.32, 3.56], [10.5, 0.12, 6.01], [4.23, 7.37, 4.59], [2.96, 9.72, 4.48], [6.91, 8.63, 4.36], [1.33, 7.74, 3.82], [7.87, 7.42, 6.79], [0.81, 8.06, 9.84], [10.46, 2.92, 5.16], [1.86, 5.85, 6.55], [8.05, 4.48, 8.02], [9.55, 0.88, 0.21], [4.67, 4.55, 6.27], [4.66, 2.32, 4.95], [5.17, 10.69, 5.68], [9.14, 3.87, 0.26], [1.14, 8.83, 7.01], [8.66, 7.01, 2.74], [0.06, 5.83, 1.46], [7.46, 2.98, 5.32], [5.31, 5.0, 8.96], [9.47, 5.53, 5.26], [0.96, 3.18, 10.59], [10.39, 1.99, 2.4], [0.1, 3.61, 8.0], [0.4, 1.06, 8.63], [4.12, 1.02, 0.27], [7.81, 10.5, 6.53], [3.93, 3.74, 1.11], [6.31, 3.25, 10.66], [6.92, 7.51, 9.18], [9.68, 8.63, 4.79], [8.93, 4.07, 2.79], [10.26, 6.43, 7.86], [6.84, 5.68, 4.38], [5.03, 0.27, 2.76], [10.31, 9.13, 1.45], [2.95, 2.77, 8.48], [1.5, 3.87, 3.02], [8.97, 6.63, 10.42], [1.49, 0.52, 0.61], [8.88, 9.53, 8.98], [5.59, 2.16, 7.55], [2.87, 6.42, 1.79], [8.08, 1.87, 8.98], [4.3, 5.0, 3.68], [2.89, 10.22, 8.98], [7.02, 0.97, 1.24]], "Sn": [[7.79, 0.22, 10.25], [0.98, 9.36, 5.02], [9.96, 2.49, 9.57], [1.36, 7.15, 8.05], [8.47, 5.58, 1.34], [3.82, 2.78, 6.74], [8.42, 6.31, 8.51], [8.27, 7.1, 4.77], [1.11, 2.0, 3.97], [0.06, 3.81, 1.57], [7.17, 9.06, 7.76], [5.81, 3.93, 4.56], [3.18, 8.08, 3.01], [6.59, 3.38, 8.73], [5.32, 2.18, 1.33], [6.69, 9.83, 2.67]], "Zn": [[9.64, 8.44, 10.54], [0.05, 4.96, 6.56], [5.13, 4.88, 0.14], [6.58, 1.25, 6.09], [5.07, 6.78, 8.52], [1.77, 4.17, 9.03], [1.9, 9.45, 10.5], [1.55, 6.56, 0.34], [10.51, 10.1, 7.9], [2.35, 1.32, 9.63], [5.66, 6.58, 3.18], [8.16, 2.1, 2.51], [5.04, 8.83, 5.49], [3.43, 5.84, 5.47], [0.5, 1.97, 6.87], [10.53, 7.6, 2.63]]}}, "density": {"method": "The volume that VASP's r²SCAN+rVV10 gave after the learned potential's quench.", "known_error": "It was 4% from the measured density (root mean square) in 45 oxide glasses and dense films.", "g_per_cm3": 6.02}, "thermal_conductivity": {"method": "Calculated by the harmonic theory of Allen and Feldman, in r²SCAN+rVV10 without spin, by our plane-wave PAW DFT code. That relaxed the cell's atoms again at its volume, to 0.003 eV/Å, and found its force constants by perturbation theory, at 500 eV and Γ. They were interpolated to 4×4×4 wavevectors, with the long-ranged forces of the Born charges. A mode's diffusivity sums its couplings to the others by the heat flux, and we gave that sum's delta function a Gaussian's standard deviation of 1 meV, which is four spacings of the lower half of the modes. The modes have Bose–Einstein statistics, and the structure is frozen at every temperature. Anharmonicity, the long free paths of sound waves, any electrons' heat and a film's interfaces are left out.", "known_error": "It usually reads low, and it failed its check on films. For about 55 bulk oxide glasses at room temperature, it gave a median 0.8 of the measured value, and 0.65 to 1.1 for eight in ten. About a quarter of those were measured as diffusivities, which we multiplied by our own heat capacities. For 19 oxide and nitride films the median was 0.8 too, but that range was 0.5 to 1.6, and it predicted the changes between one laboratory's films no better than assuming none. In–Zn and In–Ga–Zn oxides read 0.45 to 0.75, and no oxide of Hf or Zr could be checked. Other temperatures are nearly unchecked, and the cold values can be much lower still, as Si₃N₄'s was at 100 K.", "at_300_k_w_per_m_k": 0.766, "along_x_y_and_z_at_300_k_w_per_m_k": [0.708, 0.815, 0.776], "by_temperature_w_per_m_k": {"100 K": 0.426, "150 K": 0.563, "200 K": 0.657, "250 K": 0.721, "300 K": 0.766, "400 K": 0.821, "500 K": 0.851, "600 K": 0.869}}, "dielectric_response": {"method": "Perturbation theory in r²SCAN+rVV10 by our DFT code, on a shifted 2×2×2 mesh, with the ions' part from the harmonic modes at Γ. One soft mode can dominate that part in a cell.", "known_error": "These weren't themselves checked against measurements. In 356 oxide cells both constants were a median 2% above those of a method in VASP, whose static constant erred by about 25% against measured oxides. That one was 1.6 to 1.8 times too high for five of nine films with much La or Zr, and only 0.4 to 0.6 of the four highest measured constants, those of Nb₂O₅, SrTa₂O₆, LaLuO₃ and a bismuth borate.", "electronic_dielectric_constant": 4.12, "static_dielectric_constant": 13.0, "mean_born_charges_e": {"Ga": 2.95, "O": -2.04, "Sn": 3.99, "Zn": 2.18}}, "run_times": ["r²SCAN+rVV10 relaxation, perturbation theory with a field and Allen–Feldman sums in our DFT code (100 atoms): 555 s on 16 vCPUs (AMD EPYC)."]}